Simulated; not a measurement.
{"formula": "MgAu6Zn5", "space_group": "Cmmm", "property": "plasma frequency and Fermi velocity", "method": {"name": "r²SCAN", "program": "The DFT code and BoltzTraP2 26.3.1", "known_error": "In our tests on 28 metals, its plasma frequencies missed the measured ones by 13% in the median and were mostly too high, most of all in the magnets Fe and FeSn, at 1.7 and 2.6 times the measured."}, "notes": ["BoltzTraP2 interpolated the bands from 3381 irreducible k-points. The sums over the Fermi surface are at 300 K, without spin–orbit coupling. The plasma frequency is Drude's, unscreened. All electrons are taken to have one mean free path λ, which isn't calculated. Correlations that make electrons heavier are left out."], "structure": {"cell": {"a": 4.467, "b": 13.381, "c": 6.38}, "sites": [["Mg", "2a", 0, 0, 0], ["Au", "4l", 0, 0.5, 0.2568], ["Au", "8n", 0, 0.1713, 0.2516], ["Zn", "2d", 0, 0, 0.5], ["Zn", "4i", 0, 0.3375, 0], ["Zn", "4j", 0, 0.3364, 0.5]], "relaxed_in": "r²SCAN", "starting_structure": "a calculated one from the Alexandria database"}, "values": {"plasma_frequency_eV": 8.21, "rms_fermi_velocity_1e5_m_per_s": 13.4, "resistivity_times_mean_free_path_1e-16_ohm_m2": 10.1, "lowest_plasma_frequency_eV": 7.95, "highest_plasma_frequency_eV": 8.6, "resistivity_times_mean_free_path_along_best_axis_1e-16_ohm_m2": 9.32, "resistivity_times_mean_free_path_along_worst_axis_1e-16_ohm_m2": 10.6}, "ground_state": {"method": "r²SCAN", "program": "dft", "energy_above_hull_meV_per_atom": 9, "magnetic_order": "none"}, "notes_on_the_results": {"notes": ["The plasma frequency is 8.60 eV along a, 8.05 along c and 7.95 along b, with a root mean square of 8.21. On their own k-mesh, these sums have 0.23 states per eV and atom at the Fermi level.", "The resistivity times λ is 9.32 × 10⁻¹⁶ Ω m² along a, 10.4 along c and 10.6 along b, with a harmonic mean of 10.1.", "The remaining notes are on the crystal's structure and ground state.", "The crystal's relaxation began in space group C2/m with 12 atoms in the primitive cell, and ended within 0.03 Å of the higher symmetry of space group Cmmm."]}, "run_times": {"this_property": ["r²SCAN single point with band energies, 14 runs (12 atoms, 216 k-points): from 12 s (bands at 320 k-points) to 54 s (bands at 676 k-points) on 16 vCPUs, summing to 5.0 min.", "BoltzTraP2, band interpolation and Boltzmann transport, 4 runs (12 atoms): from 10 s (9 bands, 478 irreducible k-points) to 22 s (9 bands, 1,222 irreducible k-points) on 4 vCPUs (AMD EPYC), summing to 55 s.", "BoltzTraP2, band interpolation and Boltzmann transport (12 atoms, 9 bands, 3,381 irreducible k-points): 43 s on 32 vCPUs (AMD EPYC).", "Together these used 1.8 vCPU-hours."]}}